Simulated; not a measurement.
{"formula": "C34H26O4", "space_group": "P-1", "property": "spin–orbit splittings at the band edges", "method": {"name": "r²SCAN with spin–orbit coupling", "program": "dft", "known_error": "In our tests on 11 semiconductors with no atom heavier than tellurium, r²SCAN's split-off energies were typically 5% under the measured ones (in Carrier and Wei, arXiv:cond-mat/0403409), while its gaps are usually too narrow, and its spin splittings have had only one test against measurement (Sakano et al., arXiv:1205.3005)."}, "notes": ["The bands, and so the gap, were made self-consistent with spin–orbit coupling, with no atom moved.", "The crystal has an inversion, which with time reversal keeps every level twofold, so no band's spins are split.", "Coordinates of k are in the reciprocal axes of the conventional cell."], "caution": "The crystal's structure or ground state is in some doubt; see the notes after the results.", "structure": {"cell": {"a": 5.92, "b": 9.163, "c": 10.882, "alpha": 85.63, "beta": 80.9, "gamma": 88.28}, "sites": [["C", "2i", 0.0088, 0.2183, 0.2934], ["C", "2i", 0.0104, 0.6342, 0.251], ["C", "2i", 0.0539, 0.1827, 0.1597], ["C", "2i", 0.0835, 0.1982, 0.5103], ["C", "2i", 0.0686, 0.6075, 0.1262], ["C", "2i", 0.1184, 0.7065, 0.4494], ["C", "2i", 0.1431, 0.1676, 0.3776], ["C", "2i", 0.1761, 0.6807, 0.317], ["C", "2i", 0.1907, 0.6859, 0.6695], ["C", "2i", 0.2189, 0.053, 0.1386], ["C", "2i", 0.2451, 0.6477, 0.5366], ["C", "2i", 0.2894, 0.6327, 0.0637], ["C", "2i", 0.351, 0.0736, 0.3441], ["C", "2i", 0.3988, 0.7039, 0.2545], ["C", "2i", 0.4248, 0.0718, 0.2037], ["C", "2i", 0.4249, 0.5465, 0.5088], ["C", "2i", 0.4533, 0.6823, 0.1284], ["H", "2i", 0.0605, 0.4336, 0.9218], ["H", "2i", 0.1087, 0.8355, 0.8717], ["H", "2i", 0.123, 0.2812, 0.1042], ["H", "2i", 0.1622, 0.3843, 0.7017], ["H", "2i", 0.1308, 0.9518, 0.1759], ["H", "2i", 0.2723, 0.0435, 0.0385], ["H", "2i", 0.315, 0.9623, 0.3862], ["H", "2i", 0.3324, 0.6149, 0.9653], ["H", "2i", 0.3753, 0.295, 0.9195], ["H", "2i", 0.447, 0.0151, 0.8159], ["H", "2i", 0.4883, 0.1088, 0.3909], ["H", "2i", 0.474, 0.2557, 0.6957], ["H", "2i", 0.5059, 0.1757, 0.1685], ["O", "2i", 0.1971, 0.1421, 0.5872], ["O", "2i", 0.3107, 0.6369, 0.7453]], "relaxed_in": "r²SCAN+rVV10", "starting_structure": "a measured one from the Crystallography Open Database"}, "values": {"r²SCAN_gap_without_the_coupling_eV": 1.21, "r²SCAN_gap_with_the_coupling_eV": 1.21, "valence_top_at": "Γ", "conduction_bottom_at": "zone-boundary point k = (0.5, 0.5, 0)", "valence_spin_splitting_meV": 0, "valence_spin_splitting_coefficient_α_eV_Å": 0, "conduction_spin_splitting_meV": 0, "conduction_spin_splitting_coefficient_α_eV_Å": 0}, "ground_state": {"method": "r²SCAN+rVV10", "program": "dft", "energy_above_hull_meV_per_atom": 226, "magnetic_order": "none"}, "notes_on_the_results": {"notes": ["Without the coupling, neither edge is a threefold level that lies clear of the other bands, so no split-off energy is given.", "The remaining notes are on the crystal's structure and ground state.", "Its volume ends 6% smaller than in the measured structure from which it began. The calculation leaves out thermal and zero-point expansion.", "In our tests on crystals of molecules, so narrow a gap in r²SCAN+rVV10 was typically 25 to 40% narrower than HSE06's, which may itself be too narrow."]}, "run_times": {"this_property": ["r²SCAN single point, 2 runs (64 atoms): 9 s (20 k-points) and 20 s (72 k-points) on 16 vCPUs (AMD EPYC).", "r²SCAN single point with band energies, 2 runs (64 atoms, 20 k-points): 24 s (bands at 31 k-points) and 25 s (bands at 103 k-points) on 16 vCPUs (AMD EPYC).", "r²SCAN+SOC single point with band energies (64 atoms, 20 k-points, with a search for the band edges over many further k-points): 31 s on 16 vCPUs (AMD EPYC).", "Together these used 29 vCPU-minutes."]}}